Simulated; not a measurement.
{"formula": "Na3Y(PO4)2", "space_group": "C2/m", "property": "relaxed structure and formation energy", "method": {"name": "r²SCAN", "program": "dft", "known_error": "On oxides and halides in our tests, it missed measured formation enthalpies by 0.07 eV per atom and volumes by 1% on average. Its competing phases and elements may have used any of our builds. Put on one zero, their energies agreed within 0.13 meV per atom in nine of ten, but about one magnetic run in fifty ended in another state."}, "notes": ["A learned potential took the relaxation's first steps, and DFT finished it. No distortion of lower symmetry was looked for, except any that an order of spins or orbitals brings, so the crystal may be unstable against one.", "The hull is built from a list of measured and predicted phases of these elements, in the same method. Most of those were relaxed by a learned potential and then loosely by DFT, which in a few left the potential's cell as it was.", "In our tests the cohesive energies of 22 transition metals missed by 0.4 eV per atom on average, and a compound carries its elements' errors in proportion.", "A label such as Na1 counts that element's sites, in the structure's order.", "The formation energy is relative to bcc Na, hcp Y (ferromagnetic in r²SCAN, unlike the real metal; the moments lower that metal by about 40 meV per Y atom), black P (measured enthalpies usually start from red P or else from white P, which lies higher) and O₂ molecules.", "The gap in r²SCAN is typically 20 to 30% too narrow, by our tests."], "structure": {"cell": {"a": 8.83, "b": 5.599, "c": 7.027, "beta": 90.32}, "sites": [["Na", "2a", 0, 0, 0], ["Na", "4i", 0.3153, 0, 0.2088], ["Y", "2c", 0, 0, 0.5], ["P", "4i", 0.3472, 0, 0.7267], ["O", "4i", 0.2536, 0, 0.5411], ["O", "4i", 0.2433, 0, 0.8973], ["O", "8j", 0.0476, 0.2759, 0.2699]], "relaxed_in": "r²SCAN", "before_relaxation": {"source": "a calculated one, made by putting other elements into a structure from the Materials Project or the Crystallography Open Database and relaxing it with the learned potential PET-OMat", "space_group": "C2/m", "cell": {"a": 8.942, "b": 5.648, "c": 7.176, "beta": 90.08}, "sites": [["Na", "2a", 0, 0, 0], ["Na", "4i", 0.3159, 0, 0.2135], ["Y", "2c", 0, 0, 0.5], ["P", "4i", 0.3468, 0, 0.7288], ["O", "4i", 0.2484, 0, 0.5502], ["O", "4i", 0.2489, 0, 0.9027], ["O", "8j", 0.0483, 0.2757, 0.2737]]}}, "values": {"formation_energy_eV_per_atom": -2.77, "energy_above_hull_meV_per_atom": 11, "cohesive_energy_eV_per_atom": 5.4, "band_gap_eV": 5.61, "gap_is_direct": true, "least_direct_gap_eV": 5.61, "density_g_per_cm3": 3.33, "volume_Å3_per_atom": 12.41, "magnetic_order": "none", "dimensions_of_bonding": 3, "is_polar": false, "nearest_neighbours_Å": {"P–O": 1.51, "Y–O": 2.26, "Na–O": 2.27}, "neighbours": {"Na1": "6 O (2 at 2.27 and 4 at 2.48 Å) [NaO₆ octahedron, angles 77 to 103°]", "Na2": "8 O (4 at 2.28 to 2.44 and 4 at 2.86 to 2.94 Å) [2 more O at 3.36 Å]", "Y": "6 O (2 at 2.26 and 4 at 2.28 Å) [YO₆ octahedron, angles 84 to 96°]", "P": "4 O (1 at 1.51, 1 at 1.54 and 2 at 1.56 Å)", "O1": "1 P at 1.54 Å, 1 Y at 2.26 Å and 1 Na at 2.40 Å", "O2": "1 P at 1.51 Å and 4 Na (1 at 2.27, 1 at 2.28 and 2 at 2.94 Å)", "O3": "1 P at 1.56 Å, 1 Y at 2.28 Å and 3 Na (1 at 2.44, 1 at 2.48 and 1 at 2.86 Å)"}, "shortest_distances_of_other_pairs_Å": {"Na–P": 3.01, "Na–Na": 3.14, "Na–Y": 3.46}, "lowest_mixture_of_other_formulas": [{"formula": "Na3PO4", "space_group": "P-42_1c", "share_of_atoms": 0.571, "formation_energy_eV_per_atom": -2.371, "structure_is_from": "the Materials Project"}, {"formula": "YPO4", "space_group": "I4_1/amd", "share_of_atoms": 0.429, "formation_energy_eV_per_atom": -3.301, "structure_is_from": "the Materials Project"}], "energy_above_that_mixture_meV_per_atom": -1}, "notes_on_the_results": {"notes": ["Through its 6 O, Na1 shares faces with 2 Na, edges with 4 Na and 2 Y, and corners with 6 P. Through its 8 O, Na2 shares faces with 1 Na and 1 Y, edges with 4 Na and 3 P, and corners with 6 Na, 2 Y and 2 P. Through its 6 O, Y shares faces with 2 Na, edges with 2 Na, and corners with 4 Na and 6 P. Through its 4 O, P shares edges with 3 Na, and corners with 5 Na and 3 Y.", "The crystal lies 11 meV per atom above another structure of this formula, one built by analogy with a form of K₃HoP₂O₈, in space group P-1. That structure has a formation energy of −2.781 eV per atom and 11.9 Å³ per atom, and is listed with 28 atoms in its primitive cell. On its own mesh of k-points, that structure's gap is 5.7 eV in r²SCAN.", "No moments survive from a start with parallel spins.", "The band gap is direct, at Γ. The valence bands are as high at the zone-boundary point k = (1, 0, 0), to within 0.01 eV. Here k is in the reciprocal axes of the conventional cell."]}, "run_times": {"relaxation_and_ground_state": ["The learned potential PET-MAD, first guess at the structure, which DFT may not use (14 atoms): 11 s on 4 vCPUs (Intel Xeon).", "r²SCAN single point (14 atoms, 48 k-points, spin-polarised): 16 s on 4 vCPUs (Intel Xeon).", "r²SCAN single point (14 atoms, 245 k-points): 10 s on 16 vCPUs (Intel Xeon).", "r²SCAN relaxation (14 atoms, 48 k-points, 6 steps): 18 s on 4 vCPUs (Intel Xeon).", "r²SCAN single point with band energies (14 atoms, 48 k-points, bands at 107 k-points): 11 s on 16 vCPUs (Intel Xeon).", "r²SCAN single point with band energies (14 atoms, 48 k-points, bands at 11 k-points): 11 s on 4 vCPUs (Intel Xeon).", "Together these used 9.3 vCPU-minutes."]}}